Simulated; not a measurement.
{"material": "Ti₂Ga on ZnO(10-10)", "family": "contacts to zinc oxide and gallium oxide", "design": {"semiconductor": "ZnO", "face": "(10-10)", "contact": "Ti2Ga"}, "name": "Ti₂Ga on ZnO(10-10)", "semiconductor": "ZnO", "semiconductor_face": "(10-10)", "contact": "Ti2Ga", "contact_structure": "relaxed from COD 1522382", "contact_space_group": "P6_3/mmc", "spin": "none, so any magnetic order is left out", "terminating_element": null, "segregated_element": null, "method": "Periodic cells of alternating semiconductor and contact, each with two interfaces and its own orientation of the contact, which takes the strain. The learned potential PET-MAD chose each cell's endings and arrangement. Our DFT code then relaxed all but the semiconductor's middle in r²SCAN (PAW, 480 eV). A barrier joins r²SCAN's Fermi level to the bulk's HSE06 band edges through the electrostatic potential in that middle, with spin–orbit coupling in the valence edge. It and the interface energy are means of the cell's two interfaces. The interface energy is against the bulk semiconductor and the strained contact, whose strain energy is the learned potential's, at the chemical potentials given, which are in the middle of any range that is left free, and against the pure element for any added atoms. That with no reservoir has each cell at the potentials that favour it least, of those that the two crystals allow. A relaxation has settled once its forces are under 0.12 eV/Å and the next step promises under 0.03 eV, or once they are under 0.35 eV/Å and two steps have gained under 0.03 eV.", "check_against_measurements": {"summary": "This method failed its comparison with measurements on such contacts. Against published electron barriers of 28 contacts on ZnO and β-Ga₂O₃, it was 0.57 eV off (root mean square), and 0.28 eV too low on average. The difference between two contacts was 0.75 eV off, which is worse than the 0.25 eV of predicting none, as it makes barriers vary with the metal far more than measured ones do. Compounds and interface energies are unchecked. That comparison came before the search was made to favour stoichiometric faces, and a rerun of most of its cases was still worse than predicting none. The calculated gaps of ZnO and β-Ga₂O₃ are only 2.50 and 4.19 eV, against a measured 3.35 (as quoted in Allen's thesis, University of Canterbury, 2008) and 4.88 (as quoted by Mock et al., Physical Review B 96, 245205, 2017), so hole barriers are probably too low. So these values are this method's, and aren't known to be a real contact's.", "properties": {}}, "notes": ["every interface is clean and at 0 K; the search lets the outer 3 to 4 Å of each crystal mix, which for a reactive metal can take up most or all of the contact, as that may be only 11 Å thick", "the search is short and can miss the lowest arrangement, and the barriers have no image lowering or band bending", "the k-mesh is shifted to leave out the zone's centre, so states at a band's very edge aren't sampled; a negative barrier means that the Fermi level lies in the band, and its size is rough", "VASP supplied the band edges' small steps from the k-mesh to the true extrema, and the spin–orbit shift", "in choosing the cells, any more or less O than a stoichiometric face has was priced at whichever end of the semiconductor's range of chemical potentials favours it least"], "caution": "Some of these results are doubtful; see the notes after them.", "electron_barrier_eV": -0.26, "hole_barrier_eV": 2.76, "hse06_band_gap_eV": 2.5, "interface_energy_J_per_m2": -1.63, "interface_energy_with_no_reservoir_J_per_m2": -0.54, "values_are": "means over the cells", "cells_without_a_result": 0, "barrier_standard_error_eV": 0.27, "barrier_standard_error_is": "from the 0.27 eV by which such a contact's cells usually scatter", "chemical_potentials_against_the_elements_eV": {"Zn": -1.64, "O": -1.64, "Ti": -0.35, "Ga": -0.69}, "cells": [{"contact_face": "(10-10)", "contact_strains_percent": [-4.1, -4.2], "area_angstrom2": 67.7, "formula": "Ga21O74Ti45Zn69", "electron_barrier_eV": -0.26, "hole_barrier_eV": 2.76, "interface_energy_J_per_m2": -1.63, "rough_electron_barriers_at_the_semiconductors_upper_and_lower_faces_from_the_field_in_its_middle_eV": [-0.16, -0.36], "k_mesh": [6, 2, 1], "largest_force_eV_per_angstrom": 0.086, "relaxation_settled": true, "thickest_mixed_layer_angstrom": 2.4, "contact_atoms": 66, "contact_atoms_over_3.6_angstrom_from_the_semiconductors": 34, "structure_from_the_learned_potential": {"lattice_angstrom": [[0.0, 5.226, 0.0], [-12.955, 0.0, 0.0], [-4.361, 2.209, 40.298]], "species": ["Ga", "Ga", "Ti", "Ti", "Ga", "Ti", "Ga", "Ti", "Ga", "Ga", "Ti", "Zn", "Ti", "Zn", "Ti", "O", "Ti", "Ti", "Ti", "O", "Ti", "O", "Zn", "Zn", "Ti", "O", "O", "O", "O", "Zn", "O", "O", "Zn", "O", "Zn", "Zn", "O", "Zn", "O", "Zn", "O", "Zn", "O", "Zn", "O", "O", "Zn", "O", "Zn", "Zn", "O", "Zn", "O", "O", "O", "O", "Zn", "Zn", "Zn", "Zn", "Zn", "O", "Zn", "O", "Zn", "O", "Zn", "O", "Zn", "O", "Zn", "O", "Zn", "O", "Zn", "O", "Zn", "O", "Zn", "O", "Zn", "O", "Zn", "O", "Zn", "O", "Zn", "O", "Zn", "O", "Zn", "O", "Zn", "O", "Zn", "O", "Zn", "O", "Zn", "O", "Zn", "O", "Zn", "O", "Zn", "O", "Zn", "O", "Zn", "O", "Zn", "O", "Zn", "O", "Zn", "O", "Zn", "O", "Zn", "O", "Zn", "O", "Zn", "O", "Zn", "Zn", "Zn", "Zn", "O", "O", "O", "O", "O", "O", "Zn", "Zn", "O", "Zn", "O", "Zn", "Zn", "Zn", "Zn", "O", "O", "Zn", "O", "O", "O", "Zn", "O", "O", "O", "Zn", "Zn", "Zn", "Zn", "Ti", "O", "Ti", "Ti", "O", "O", "O", "Ga", "Ga", "Ga", "Ti", "Ti", "Ti", "Ti", "Ti", "Ti", "Ga", "Ga", "Ga", "Ti", "Ti", "Ti", "Ti", "Ti", "Ti", "Ga", "Ga", "Ga", "Ti", "Ti", "Ti", "Ti", "Ti", "Ti", "Ga", "Ga", "Ga", "Ti", "Ti", "Ti", "Ti", "Ti", "Ti", "Ga", "Ga", "Ga", "Ti", "Ti", "Ti", "Ti", "Ti", "Ti"], "cartesian_positions_angstrom": [[-0.268, 3.599, -17.055], [-4.549, 3.491, -16.694], [-9.41, 1.118, -16.569], [0.067, 0.975, -16.709], [-8.787, 3.744, -16.564], [-4.661, 0.907, -16.289], [-7.12, 0.599, -15.476], [-11.223, 4.046, -15.512], [-2.084, 0.366, -15.425], [-11.322, 1.439, -14.725], [-6.343, 3.19, -14.711], [-3.407, 2.463, -14.559], [-0.735, 3.044, -14.614], [-9.298, 2.641, -14.283], [-9.078, 5.16, -13.794], [-5.051, 4.284, -13.459], [-0.228, 0.236, -13.273], [-6.268, 0.541, -13.08], [-3.261, 5.223, -13.12], [-6.48, 2.457, -12.756], [-11.512, 3.127, -12.518], [-7.91, 0.13, -12.223], [-1.581, 2.748, -12.236], [-8.401, 2.876, -12.134], [-4.696, 2.826, -12.15], [-11.771, 4.92, -12.062], [-1.734, 0.446, -12.052], [-4.575, 0.906, -11.889], [-11.359, 2.544, -10.652], [-11.351, 0.407, -10.336], [-4.833, 3.26, -10.303], [-8.111, 3.161, -10.265], [-8.076, 5.153, -10.226], [-1.642, 3.143, -10.29], [-1.628, 5.116, -10.152], [-4.806, 0.022, -10.083], [-9.698, 0.537, -9.378], [-9.756, 2.56, -9.378], [-6.48, 0.596, -9.331], [-12.973, 2.544, -9.374], [-0.024, 0.543, -9.299], [-6.506, 2.566, -9.316], [-3.198, 0.586, -9.223], [-3.186, 2.543, -9.264], [-9.744, 3.191, -7.553], [-12.938, 3.186, -7.543], [-9.726, 5.174, -7.457], [-6.48, 3.216, -7.499], [-12.943, 5.166, -7.414], [-6.49, 5.192, -7.402], [-3.24, 3.209, -7.457], [-3.226, 5.18, -7.331], [-8.121, 0.61, -6.557], [-11.323, 0.597, -6.546], [-4.875, 0.613, -6.527], [-1.589, 0.606, -6.514], [-8.123, 2.59, -6.547], [-11.339, 2.573, -6.534], [-1.592, 2.58, -6.527], [-4.87, 2.589, -6.512], [-4.86, -0.003, -4.626], [-4.86, 3.247, -4.684], [-1.616, -0.009, -4.621], [-1.617, 3.24, -4.695], [-11.335, -0.005, -4.64], [-11.336, 3.24, -4.705], [-8.1, 0.0, -4.646], [-8.099, 3.243, -4.711], [-6.478, 2.62, -3.74], [-6.478, 0.64, -3.74], [-3.239, 2.62, -3.74], [-3.239, 0.64, -3.74], [0.0, 2.62, -3.74], [0.0, 0.64, -3.74], [-9.716, 2.62, -3.74], [-9.716, 0.64, -3.74], [-3.239, 0.008, -1.87], [-3.239, 3.253, -1.87], [0.0, 0.008, -1.87], [0.0, 3.253, -1.87], [-9.716, 0.008, -1.87], [-9.716, 3.253, -1.87], [-6.478, 0.008, -1.87], [-6.478, 3.253, -1.87], [-4.858, 2.62, -0.935], [-4.858, 0.64, -0.935], [-1.619, 2.62, -0.935], [-1.619, 0.64, -0.935], [-11.336, 2.62, -0.935], [-11.336, 0.64, -0.935], [-8.097, 2.62, -0.935], [-8.097, 0.64, -0.935], [-1.619, 0.008, 0.935], [-1.619, 3.253, 0.935], [-11.336, 0.008, 0.935], [-11.336, 3.253, 0.935], [-8.097, 0.008, 0.935], [-8.097, 3.253, 0.935], [-4.858, 0.008, 0.935], [-4.858, 3.253, 0.935], [-3.239, 2.62, 1.87], [-3.239, 0.64, 1.87], [0.0, 2.62, 1.87], [0.0, 0.64, 1.87], [-9.716, 2.62, 1.87], [-9.716, 0.64, 1.87], [-6.478, 2.62, 1.87], [-6.478, 0.64, 1.87], [0.0, 0.008, 3.74], [0.0, 3.253, 3.74], [-9.716, 0.008, 3.74], [-9.716, 3.253, 3.74], [-6.478, 0.008, 3.74], [-6.478, 3.253, 3.74], [-3.239, 0.008, 3.74], [-3.239, 3.253, 3.74], [-1.624, 2.624, 4.649], [-1.628, 0.647, 4.662], [-11.335, 2.611, 4.638], [-11.334, 0.636, 4.66], [-8.093, 2.618, 4.654], [-8.087, 0.639, 4.672], [-4.859, 2.628, 4.681], [-4.859, 0.639, 4.71], [-11.325, 5.182, 6.481], [-1.692, 5.215, 6.484], [-8.018, 5.189, 6.49], [-4.86, 5.225, 6.552], [-1.663, 3.24, 6.55], [-11.33, 3.205, 6.543], [-8.058, 3.213, 6.563], [-4.869, 3.242, 6.594], [-0.031, 0.602, 7.352], [-9.668, 0.566, 7.377], [-0.026, 2.572, 7.388], [-9.696, 2.536, 7.401], [-3.25, 0.643, 7.534], [-3.253, 2.63, 7.522], [-6.465, 0.613, 7.558], [-6.47, 2.602, 7.541], [-0.062, 5.106, 9.116], [-9.633, 5.028, 9.135], [-3.211, 5.258, 9.361], [-0.03, 3.142, 9.31], [-9.724, 3.068, 9.332], [-6.472, 5.191, 9.374], [-3.249, 3.278, 9.434], [-6.501, 3.213, 9.463], [-11.299, 0.378, 9.914], [-11.373, 2.318, 10.144], [-1.549, 0.699, 10.262], [-8.148, 0.548, 10.318], [-4.846, 0.628, 10.371], [-1.629, 2.832, 10.441], [-8.143, 2.723, 10.487], [-4.863, 2.822, 10.541], [-11.589, 4.607, 11.536], [-1.019, 0.692, 12.087], [-12.325, 1.57, 12.01], [-8.428, 0.477, 12.172], [-4.744, 0.513, 12.242], [-2.89, 0.56, 12.724], [-6.605, 0.478, 12.817], [-10.212, 0.276, 12.733], [-0.461, 3.436, 12.953], [-8.765, 3.031, 12.975], [-4.706, 3.123, 13.035], [-11.228, 1.784, 13.627], [-11.017, 4.392, 14.151], [-2.481, 1.912, 14.188], [-2.57, 4.477, 14.219], [-6.734, 1.812, 14.339], [-6.781, 4.373, 14.33], [-0.286, 0.452, 15.127], [-8.952, 0.454, 15.479], [-4.593, 0.529, 15.588], [-9.067, 3.04, 15.559], [-0.182, 3.051, 15.556], [-4.612, 3.137, 15.619], [-2.328, 0.569, 16.812], [-6.804, 0.521, 16.879], [-11.184, 0.57, 16.744], [-2.383, 3.174, 16.89], [-6.839, 3.134, 16.933], [-11.11, 3.184, 17.076], [-4.619, 1.842, 18.219], [-8.993, 1.813, 18.215], [-0.25, 1.877, 18.305], [-4.62, 4.452, 18.205], [-8.983, 4.461, 18.225], [-0.256, 4.456, 18.265], [-2.405, 0.551, 19.473], [-6.863, 0.538, 19.5], [-11.071, 0.555, 19.509], [-2.45, 3.171, 19.532], [-6.884, 3.149, 19.601], [-11.026, 3.172, 19.722], [-4.662, 0.496, 20.75], [-8.964, 0.461, 20.995], [-0.217, 0.537, 20.989], [-4.672, 3.126, 20.905], [-8.931, 3.104, 21.221], [-0.269, 3.164, 21.035], [-6.811, 1.814, 22.265], [-11.061, 1.825, 22.366], [-2.453, 1.84, 22.044], [-6.735, 4.328, 22.498], [-11.15, 4.382, 22.483], [-2.452, 4.567, 22.111]]}, "structure_relaxed_in_r2scan": {"lattice_angstrom": [[0.0, 5.226, 0.0], [-12.955, 0.0, 0.0], [-4.348, 2.218, 40.303]], "species": ["Ga", "Ga", "Ti", "Ti", "Ga", "Ti", "Ga", "Ti", "Ga", "Ga", "Ti", "Zn", "Ti", "Zn", "Ti", "O", "Ti", "Ti", "Ti", "O", "Ti", "O", "Zn", "Zn", "Ti", "O", "O", "O", "O", "Zn", "O", "O", "Zn", "O", "Zn", "Zn", "O", "Zn", "O", "Zn", "O", "Zn", "O", "Zn", "O", "O", "Zn", "O", "Zn", "Zn", "O", "Zn", "O", "O", "O", "O", "Zn", "Zn", "Zn", "Zn", "Zn", "O", "Zn", "O", "Zn", "O", "Zn", "O", "Zn", "O", "Zn", "O", "Zn", "O", "Zn", "O", "Zn", "O", "Zn", "O", "Zn", "O", "Zn", "O", "Zn", "O", "Zn", "O", "Zn", "O", "Zn", "O", "Zn", "O", "Zn", "O", "Zn", "O", "Zn", "O", "Zn", "O", "Zn", "O", "Zn", "O", "Zn", "O", "Zn", "O", "Zn", "O", "Zn", "O", "Zn", "O", "Zn", "O", "Zn", "O", "Zn", "O", "Zn", "O", "Zn", "Zn", "Zn", "Zn", "O", "O", "O", "O", "O", "O", "Zn", "Zn", "O", "Zn", "O", "Zn", "Zn", "Zn", "Zn", "O", "O", "Zn", "O", "O", "O", "Zn", "O", "O", "O", "Zn", "Zn", "Zn", "Zn", "Ti", "O", "Ti", "Ti", "O", "O", "O", "Ga", "Ga", "Ga", "Ti", "Ti", "Ti", "Ti", "Ti", "Ti", "Ga", "Ga", "Ga", "Ti", "Ti", "Ti", "Ti", "Ti", "Ti", "Ga", "Ga", "Ga", "Ti", "Ti", "Ti", "Ti", "Ti", "Ti", "Ga", "Ga", "Ga", "Ti", "Ti", "Ti", "Ti", "Ti", "Ti", "Ga", "Ga", "Ga", "Ti", "Ti", "Ti", "Ti", "Ti", "Ti"], "cartesian_positions_angstrom": [[-0.29, 3.606, -17.054], [-4.571, 3.493, -16.701], [-9.443, 1.078, -16.59], [0.111, 0.971, -16.738], [-8.821, 3.713, -16.589], [-4.658, 0.905, -16.283], [-7.134, 0.625, -15.507], [-11.239, 4.01, -15.478], [-2.081, 0.369, -15.466], [-11.333, 1.401, -14.684], [-6.364, 3.194, -14.725], [-3.367, 2.485, -14.608], [-0.708, 2.975, -14.65], [-9.272, 2.61, -14.312], [-9.076, 5.133, -13.828], [-5.052, 4.307, -13.48], [-0.261, 0.214, -13.249], [-6.265, 0.565, -13.103], [-3.265, 5.242, -13.158], [-6.477, 2.489, -12.795], [-11.465, 3.144, -12.543], [-7.898, 0.157, -12.248], [-1.608, 2.801, -12.272], [-8.402, 2.867, -12.16], [-4.677, 2.841, -12.175], [-11.898, 4.874, -12.002], [-1.763, 0.467, -12.051], [-4.579, 0.921, -11.898], [-11.342, 2.54, -10.655], [-11.356, 0.453, -10.357], [-4.823, 3.259, -10.318], [-8.097, 3.162, -10.28], [-8.069, 5.151, -10.258], [-1.64, 3.159, -10.309], [-1.621, 5.129, -10.168], [-4.788, 0.019, -10.118], [-9.691, 0.536, -9.399], [-9.745, 2.566, -9.392], [-6.469, 0.595, -9.357], [-12.961, 2.573, -9.4], [-0.027, 0.566, -9.298], [-6.489, 2.567, -9.332], [-3.196, 0.602, -9.232], [-3.18, 2.562, -9.272], [-9.741, 3.195, -7.558], [-12.935, 3.198, -7.549], [-9.725, 5.178, -7.483], [-6.476, 3.22, -7.505], [-12.94, 5.177, -7.43], [-6.487, 5.198, -7.435], [-3.236, 3.219, -7.454], [-3.223, 5.192, -7.352], [-8.116, 0.613, -6.565], [-11.317, 0.603, -6.55], [-4.875, 0.618, -6.532], [-1.589, 0.614, -6.513], [-8.118, 2.594, -6.556], [-11.337, 2.58, -6.543], [-1.585, 2.588, -6.534], [-4.868, 2.594, -6.518], [-4.861, -0.001, -4.641], [-4.859, 3.248, -4.677], [-1.616, -0.007, -4.634], [-1.616, 3.242, -4.688], [-11.334, -0.002, -4.656], [-11.336, 3.241, -4.699], [-8.1, 0.003, -4.664], [-8.1, 3.244, -4.706], [-6.478, 2.62, -3.74], [-6.478, 0.64, -3.74], [-3.239, 2.62, -3.74], [-3.239, 0.64, -3.74], [0.0, 2.62, -3.74], [0.0, 0.64, -3.74], [-9.716, 2.62, -3.74], [-9.716, 0.64, -3.74], [-3.239, 0.008, -1.87], [-3.239, 3.253, -1.87], [0.0, 0.008, -1.87], [0.0, 3.253, -1.87], [-9.716, 0.008, -1.87], [-9.716, 3.253, -1.87], [-6.478, 0.008, -1.87], [-6.478, 3.253, -1.87], [-4.858, 2.62, -0.935], [-4.858, 0.64, -0.935], [-1.619, 2.62, -0.935], [-1.619, 0.64, -0.935], [-11.336, 2.62, -0.935], [-11.336, 0.64, -0.935], [-8.097, 2.62, -0.935], [-8.097, 0.64, -0.935], [-1.619, 0.008, 0.935], [-1.619, 3.253, 0.935], [-11.336, 0.008, 0.935], [-11.336, 3.253, 0.935], [-8.097, 0.008, 0.935], [-8.097, 3.253, 0.935], [-4.858, 0.008, 0.935], [-4.858, 3.253, 0.935], [-3.239, 2.62, 1.87], [-3.239, 0.64, 1.87], [0.0, 2.62, 1.87], [0.0, 0.64, 1.87], [-9.716, 2.62, 1.87], [-9.716, 0.64, 1.87], [-6.478, 2.62, 1.87], [-6.478, 0.64, 1.87], [0.0, 0.008, 3.74], [0.0, 3.253, 3.74], [-9.716, 0.008, 3.74], [-9.716, 3.253, 3.74], [-6.478, 0.008, 3.74], [-6.478, 3.253, 3.74], [-3.239, 0.008, 3.74], [-3.239, 3.253, 3.74], [-1.625, 2.624, 4.66], [-1.629, 0.648, 4.657], [-11.335, 2.611, 4.65], [-11.334, 0.636, 4.655], [-8.091, 2.619, 4.668], [-8.087, 0.639, 4.67], [-4.86, 2.63, 4.698], [-4.859, 0.64, 4.71], [-11.322, 5.189, 6.492], [-1.701, 5.222, 6.492], [-8.014, 5.196, 6.503], [-4.866, 5.232, 6.568], [-1.677, 3.247, 6.549], [-11.335, 3.211, 6.544], [-8.058, 3.219, 6.565], [-4.877, 3.248, 6.601], [-0.034, 0.612, 7.342], [-9.665, 0.573, 7.381], [-0.038, 2.581, 7.396], [-9.696, 2.544, 7.417], [-3.255, 0.651, 7.546], [-3.261, 2.639, 7.551], [-6.466, 0.62, 7.578], [-6.475, 2.61, 7.575], [-0.076, 5.125, 9.121], [-9.615, 5.052, 9.161], [-3.235, 5.273, 9.392], [-0.059, 3.16, 9.301], [-9.742, 3.088, 9.331], [-6.473, 5.208, 9.417], [-3.269, 3.293, 9.452], [-6.516, 3.229, 9.487], [-11.301, 0.374, 9.903], [-11.392, 2.325, 10.114], [-1.557, 0.702, 10.268], [-8.146, 0.579, 10.352], [-4.853, 0.642, 10.423], [-1.645, 2.838, 10.449], [-8.167, 2.742, 10.502], [-4.884, 2.813, 10.56], [-11.634, 4.6, 11.526], [-1.004, 0.712, 12.096], [-12.323, 1.708, 11.895], [-8.455, 0.518, 12.213], [-4.744, 0.507, 12.306], [-2.866, 0.591, 12.71], [-6.618, 0.458, 12.846], [-10.255, 0.281, 12.659], [-0.47, 3.484, 12.946], [-8.748, 3.048, 12.908], [-4.708, 3.135, 12.995], [-11.248, 1.809, 13.469], [-10.95, 4.422, 14.158], [-2.51, 1.908, 14.195], [-2.594, 4.455, 14.17], [-6.741, 1.829, 14.313], [-6.78, 4.364, 14.342], [-0.28, 0.453, 15.003], [-8.917, 0.408, 15.56], [-4.569, 0.529, 15.602], [-9.065, 2.983, 15.502], [-0.16, 3.039, 15.518], [-4.612, 3.133, 15.594], [-2.256, 0.546, 16.806], [-6.754, 0.52, 16.928], [-11.238, 0.575, 16.706], [-2.376, 3.159, 16.87], [-6.843, 3.128, 16.938], [-11.088, 3.19, 17.066], [-4.603, 1.849, 18.241], [-8.997, 1.778, 18.211], [-0.231, 1.913, 18.269], [-4.606, 4.431, 18.224], [-8.98, 4.49, 18.242], [-0.246, 4.401, 18.27], [-2.37, 0.548, 19.473], [-6.865, 0.534, 19.551], [-11.082, 0.544, 19.47], [-2.453, 3.172, 19.529], [-6.896, 3.151, 19.604], [-10.997, 3.158, 19.73], [-4.629, 0.481, 20.748], [-9.005, 0.494, 20.996], [-0.181, 0.53, 20.986], [-4.666, 3.122, 20.894], [-8.928, 3.135, 21.244], [-0.274, 3.159, 21.009], [-6.799, 1.832, 22.252], [-11.091, 1.86, 22.353], [-2.451, 1.785, 22.048], [-6.723, 4.34, 22.474], [-11.146, 4.381, 22.474], [-2.428, 4.63, 22.166]]}}], "notes_on_the_results": {"notes": ["in cell 1 one or more of the contact's atoms have at least four O neighbours, as in their oxide, which the mixed layer's thickness can miss; the barrier is that of this reacted interface", "at electron barriers under 0.37 eV the Fermi level is inside r²SCAN's own conduction band, whose electrons may hold the barrier up", "in its cell the two crystals have mixed, so the interface isn't abrupt: the barrier there is that of the mixed layer found, and not of the contact's own crystal and face, and the interface energy includes the heat of that reaction, as far as this thin cell and short search let it go", "the search could add or remove atoms at the chemical potentials given, as if from a reservoir, and the interface energy includes what that gained; had the two crystals been their only source, with pure elements left over, the same cells would give −0.54 J/m², or less if those elements reacted in turn"]}, "run_times": ["structure search with the learned potential PET-MAD (209 atoms): 1,262 s on 16 vCPUs (AMD EPYC).", "r²SCAN relaxation in our DFT code (209 atoms): 738 s on 16 vCPUs (Intel Xeon).", "r²SCAN single point in our DFT code (209 atoms): 2,044 s on 16 vCPUs (Intel Xeon)."]}